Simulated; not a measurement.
{"formula": "Li5TaO5", "space_group": "C2/m", "property": "lattice thermal conductivity", "of": {"temperature_K": 600}, "method": {"name": "the phonons' Boltzmann equation with three-phonon, four-phonon and isotope scattering, and wave-like tunnelling between branches, on forces from r²SCAN", "program": "The DFT code, phono3py 4.13 and FourPhonon 1.3, with our own scripts for the force constants", "known_error": "In our tests near 300 K, some in PBEsol, crystals that were too anharmonic for this method or had imaginary modes came out at 0.3 to 4 times the measured value."}, "notes": ["The crystal is taken as perfectly ordered, and any mixing of its elements on one kind of site, as in a solid solution, would usually lower the conductivity, and greatly if their masses differ widely.", "An element's sites are numbered in the order in which the structure lists them.", "Wavevectors q are in the reciprocal axes of the conventional cell.", "The values leave out spin–orbit coupling.", "The remaining notes are on the crystal's structure and ground state.", "In a wide-gap oxide of Ti, V, Nb, Ta, Mo or W, the gap in r²SCAN is typically 0 to 15% below the measured edge of absorption, by our tests."], "caution": "Some of these results are doubtful; see the notes after them.", "values": {"conductivity_W_per_m_K": null}, "structure": {"cell": {"a": 9.709, "b": 3.993, "c": 5.794, "beta": 108.64}, "sites": [["Li", "2a", 0, 0, 0], ["Li", "4i", 0.2856, 0, 0.1535], ["Li", "4i", 0.3081, 0, 0.6393], ["Ta", "2c", 0, 0, 0.5], ["O", "2d", 0, 0.5, 0.5], ["O", "4i", 0.1459, 0, 0.3265], ["O", "4i", 0.1569, 0, 0.8177]], "relaxed_in": "r²SCAN", "starting_structure": "a calculated one from the Materials Project"}, "ground_state": {"method": "r²SCAN", "program": "dft", "energy_above_hull_meV_per_atom": 4, "magnetic_order": "none"}, "notes_on_the_results": {"notes": ["The conductivity isn't settled, since at 600 K the calculated widths of its phonons are on average 12.0% of their frequencies, and we trust this perturbation theory only up to 8%. Without four-phonon scattering, whose calculated rates are unsure once they are so high, the mean width would be 6.8%. The fitted force constants give no imaginary phonon.", "The solution itself came to 2.73 W/(m K), as a mean over directions. That and the figures below may be far off, and count as no values. In our tests, crystals that were too anharmonic mostly came out at 0.4 to 0.9 times their measured conductivities, but CuI at 4 times. The force constants were fitted to the forces in 128 randomly displaced supercells, with Born charges found by perturbation theory with r²SCAN.", "By direction, the solution came to 2.13 W/(m K) along a, 3.82 along b and 2.24 along c.", "The heat capacity is 3.94 MJ/(m³ K). In displacements as large as classical thermal motion's, the cubic forces are 24% of the harmonic ones. The strongest bonds set that figure, which says little of a loosely held atom. Over all the modes, most of which carry little heat, the phonons' widths are on average 12.0% of their frequencies, and would be 6.8% without four-phonon scattering. Four-phonon collisions make 22% of the scattering of those that carry the heat.", "Half of the heat is carried by phonons below 78 cm⁻¹, and nine tenths below 392, in a spectrum that reaches 882. Half is carried by free paths of over 6.5 nm, in modes that hold 0.73% of the heat capacity. Half is carried by phonons that are faster than 3.4 km/s, and half by those that live longer than 1.7 ps. These medians follow whichever modes still carry the heat, so more scattering can raise them.", "By frequency, in steps of 100 cm⁻¹ from zero, the shares of the heat are 63, 20, 5, 3, 4 and 2%, with 3% above 600. By branch, counted from the lowest at each wavevector, the first 6 carry 24, 27, 27, 3, 2 and 1%, and the other 27 together 16%.", "These are the 8 modes with the largest shares of the heat on this mesh of 770 wavevectors, each with its number of equivalent wavevectors, its frequency, speed and lifetime, and their joint share: branch 2 at q = (0, 1/11, 0), ×2, 35 cm⁻¹, 4.4 km/s, 21 ps, 4.1%; branch 2 at q = (1/5, 0, 0), ×2, 31 cm⁻¹, 3.8 km/s, 27 ps, 3.6%; branch 1 at q = (0, 1/11, 0), ×2, 27 cm⁻¹, 3.4 km/s, 28 ps, 3.3%; branch 1 at q = (1/5, 0, −1/7), ×2, 33 cm⁻¹, 3.1 km/s, 31 ps, 3.2%; branch 1 at q = (0, 0, 1/7), ×2, 29 cm⁻¹, 2.9 km/s, 32 ps, 2.9%; branch 3 at q = (1/5, 1/11, 0), ×4, 76 cm⁻¹, 6.9 km/s, 3.1 ps, 2.5%; branch 3 at q = (0, 0, 1/7), ×2, 58 cm⁻¹, 6.1 km/s, 5.1 ps, 2.1%; branch 3 at q = (1/5, 0, 0), ×2, 44 cm⁻¹, 5.7 km/s, 6.9 ps, 2.0%. The modes nearest Γ also stand for the longer waves that the mesh misses, so their shares, and those of the lowest frequencies, depend on the mesh. The four-phonon rates are sampled at random, so the lifetime and share of a mode that is scattered mostly that way can be far off.", "It would be 24% higher without four-phonon scattering, the same with one isotope of each element, and the same by relaxation times, which treat every collision as resisting the flow. Tunnelling between modes gives 33% of it, or 0.90 W/(m K), which is left out of the shares of the heat above. Our own correction for the longest sound waves, which phono3py's mesh samples poorly, gives 10% of the conductivity. In grains of 100 nm, whose walls scatter every phonon, it is 2.42 W/(m K), or 89% as much. Of the heat in those grains, tunnelling aside, half is carried below 89 cm⁻¹ and nine tenths below 424, and the lowest three branches carry 74%. With the bulk crystal's tunnelling, the conductivity within such a grain is 1.83 W/(m K) along a, 3.42 along b and 2.01 along c. Tunnelling isn't calculated again for the mean values without four-phonon scattering, with one isotope of each element and in grains, but is held at 0.90 W/(m K).", "By the fitted force constants, the lowest optical mode at Γ is 122 cm⁻¹, moving the atoms mostly along b, with 42% of its kinetic energy on O (20% on O3 and 18% on O2), 37% on Ta and 21% on Li (10% on Li1); and the lowest mode of the waves that double the cell, at q = (0, 0, 1/2), is 57 cm⁻¹, moving the atoms mostly along b, with 89% of its kinetic energy on Ta.", "At 600 K its phonons are strongly damped. Heat then also shifts their frequencies, which is left out, and can change the value by a third or more.", "A separate calculation of its harmonic spectrum, by frozen waves, found no imaginary mode at its own wavevectors.", "The remaining notes are on the crystal's structure and ground state.", "Learned potentials relaxed some other structures of this formula and put them higher, and DFT didn't calculate them, so one may still be lower."]}, "run_times": {"this_property": ["Drawing of randomly displaced supercells: 2 s on 4 vCPUs (Intel Xeon).", "r²SCAN single point, 120 runs: from 8 s (33 atoms, 12 k-points) to 19 s (55 atoms, 9 k-points) on 4 vCPUs (AMD EPYC), summing to 28 min.", "r²SCAN single point, 12 runs (55 atoms, 12 k-points): 9 to 12 s each on 16 vCPUs (AMD EPYC), summing to 1.9 min.", "r²SCAN DFPT permittivity and Born charges with their ground state (11 atoms, 100 k-points, further k-points of its own for the field's response): 9 s on 16 vCPUs (AMD EPYC).", "phono3py and FourPhonon, phonon Boltzmann transport with three-phonon scattering and randomly sampled four-phonon processes, after a fit of force constants to given forces (11 atoms, 770 three-phonon q-points): 5.5 min on 16 vCPUs (Intel Xeon).", "Together these used 3.9 vCPU-hours."]}}